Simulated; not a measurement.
{"formula": "Bi2Cu5B4O14", "space_group": "P-1", "property": "relaxed structure and formation energy", "method": {"name": "r²SCAN", "program": "dft", "known_error": "On oxides and halides in our tests, it missed measured formation enthalpies by 0.07 eV per atom and volumes by 1% on average. Its competing phases and elements may have used any of our builds. Put on one zero, their energies agreed within 0.13 meV per atom in nine of ten, but about one magnetic run in fifty ended in another state."}, "notes": ["A learned potential took the relaxation's first steps, and DFT finished it. No distortion of lower symmetry was looked for, except any that an order of spins or orbitals brings, so the crystal may be unstable against one.", "The values with spin–orbit coupling rest on a further run, with no atom moved and the spins started along c. All the others leave it out. In our tests on four compounds of Pb, formation energies lay 0.12 eV per atom below measured enthalpies on average without the coupling, and 0.03 below with it.", "The hull is built from a list of measured and predicted phases of these elements, in the same method. Most of those were relaxed by a learned potential and then loosely by DFT, which in a few left the potential's cell as it was.", "In our tests the cohesive energies of 22 transition metals missed by 0.4 eV per atom on average, and a compound carries its elements' errors in proportion.", "Without spin–orbit coupling, which lowers free atoms of Tl, Pb, Bi and Po, the cohesive energy is too high.", "A label such as Cu1 counts that element's sites, in the structure's order.", "Our list of phases has no other structure of this formula, so none was compared.", "r²SCAN binds monovalent Cu in oxides too weakly against divalent Cu and the metal, by about 0.1 eV for each Cu atom in our test against measurement. So it makes Cu₂O unstable against CuO and Cu, though the real one is stable.", "r²SCAN can choose the wrong magnetic order, or give one to a crystal that really has none."], "caution": "Some of these results are doubtful; see the notes after them.", "structure": {"cell": {"a": 3.524, "b": 9.124, "c": 10.13, "alpha": 68.03, "beta": 81.92, "gamma": 83.18}, "sites": [["Bi", "2i", 0.0102, 0.3551, 0.3274], ["Cu", "1a", 0, 0, 0], ["Cu", "1e", 0.5, 0.5, 0], ["Cu", "1f", 0.5, 0, 0.5], ["Cu", "2i", 0.4495, 0.8217, 0.8476], ["B", "2i", 0.0124, 0.8663, 0.3087], ["B", "2i", 0.3671, 0.7053, 0.1684], ["O", "2i", 0.0662, 0.1272, 0.5585], ["O", "2i", 0.1025, 0.0116, 0.8086], ["O", "2i", 0.1453, 0.3431, 0.118], ["O", "2i", 0.2149, 0.7298, 0.294], ["O", "2i", 0.3875, 0.8276, 0.0399], ["O", "2i", 0.4428, 0.8032, 0.6648], ["O", "2i", 0.4902, 0.5534, 0.178]], "relaxed_in": "r²SCAN", "before_relaxation": {"source": "a calculated one from the Materials Project", "space_group": "P-1", "cell": {"a": 3.621, "b": 9.263, "c": 10.239, "alpha": 67.35, "beta": 81.69, "gamma": 82.53}, "sites": [["Bi", "2i", 0.0176, 0.3552, 0.3276], ["Cu", "1a", 0, 0, 0], ["Cu", "1e", 0.5, 0.5, 0], ["Cu", "1f", 0.5, 0, 0.5], ["Cu", "2i", 0.4409, 0.8202, 0.8472], ["B", "2i", 0.0035, 0.8632, 0.3095], ["B", "2i", 0.3583, 0.7033, 0.171], ["O", "2i", 0.0811, 0.1325, 0.5574], ["O", "2i", 0.1076, 0.0138, 0.8082], ["O", "2i", 0.1568, 0.3437, 0.1166], ["O", "2i", 0.2066, 0.7276, 0.296], ["O", "2i", 0.3742, 0.8246, 0.0413], ["O", "2i", 0.4348, 0.8023, 0.6646], ["O", "2i", 0.4855, 0.5515, 0.183]]}}, "values": {"formation_energy_eV_per_atom": -1.602, "energy_above_hull_meV_per_atom": 28, "cohesive_energy_eV_per_atom": 5.14, "band_gap_eV": 1.48, "gap_is_direct": false, "least_direct_gap_eV": 1.52, "density_g_per_cm3": 5.58, "volume_Å3_per_atom": 11.93, "magnetic_order": "ferrimagnetic", "kind_of_order_is_decided_in_this_method": true, "net_moment_μB_per_formula_unit": 1.0, "formation_energy_with_spin_orbit_eV_per_atom": -1.568, "band_gap_with_spin_orbit_eV": 1.41, "dimensions_of_bonding": 3, "is_polar": false, "nearest_neighbours_Å": {"B–O": 1.36, "Cu–O": 1.89, "Bi–O": 2.15}, "neighbours": {"Bi": "6 O at 2.15 to 2.62 Å", "Cu1 and Cu3": "6 O (4 at 1.89 to 1.97 and 2 at 2.66 to 2.72 Å) [CuO₄ square, angles 82 to 98°; more O from 3.20 Å]", "Cu2": "6 O (2 at 1.94, 2 at 2.03 and 2 at 2.71 Å) and 2 Cu at 2.76 Å [CuO₄ square, angles 85 to 95°; 2 more O at 3.14 Å]", "Cu4": "5 O (4 at 1.91 to 1.95 and 1 at 2.63 Å) and 1 Cu at 2.76 Å [CuO₄ square, angles 83 to 96°; 1 more O at 2.94 Å]", "B1 and B2": "3 O at 1.36 to 1.41 Å", "O1": "1 B at 1.36 Å, 2 Cu at 1.97 and 2.66 Å and 1 Bi at 2.50 Å", "O2": "1 B at 1.36 Å and 2 Cu at 1.89 and 1.94 Å", "O3": "4 Cu (2 at 1.91 to 1.94 and 2 at 2.63 to 2.71 Å) and 1 Bi at 2.15 Å", "O4": "2 B at 1.40 and 1.41 Å (128° apart)", "O5": "1 B at 1.36 Å and 3 Cu (1 at 1.92, 1 at 1.95 and 1 at 2.72 Å)", "O6": "2 Cu at 1.92 and 1.95 Å (115° apart) and 2 Bi at 2.25 and 2.26 Å", "O7": "1 B at 1.37 Å, 1 Cu at 2.03 Å (B–O–Cu 118°) and 2 Bi at 2.53 and 2.62 Å"}, "shortest_distances_of_other_pairs_Å": {"Cu–B": 2.86, "Bi–Cu": 3.14, "Bi–Bi": 3.52}, "lowest_mixture_of_other_formulas": [{"formula": "CuO", "space_group": "C2/c", "share_of_atoms": 0.4, "formation_energy_eV_per_atom": -0.771, "structure_is_from": "the Materials Project"}, {"formula": "Bi3B5O12", "space_group": "Pnma", "share_of_atoms": 0.4, "formation_energy_eV_per_atom": -2.15, "structure_is_from": "the Materials Project"}, {"formula": "BiB3O6", "space_group": "Pca2_1", "share_of_atoms": 0.2, "formation_energy_eV_per_atom": -2.307, "structure_is_from": "the Materials Project"}], "energy_above_that_mixture_meV_per_atom": 28}, "notes_on_the_results": {"notes": ["Through its 6 O, Bi shares edges with 2 Bi and 6 Cu, and corners with 3 B. Through its 5 to 6 O, each Cu shares edges with 0 to 4 Bi and 2 to 4 Cu, and corners with 2 to 6 Cu (Cu–O–Cu 96 to 154°) and 2 to 6 B. Through its 3 O, B1 shares corners with 1 Bi, 4 Cu and 1 B (B–O–B 128°). Through its 3 O, B2 shares corners with 2 Bi, 4 Cu and 1 B (B–O–B 128°).", "The formation energy is relative to rhombohedral Bi, fcc Cu, α-rhombohedral B and O₂ molecules.", "The band gap is indirect, from a point near k = (0.37, 0.19, −0.23) to Γ. Both edges of the gap belong to the minority spin. The least direct gap within one spin lies at the zone-boundary point k = (0.5, 0, 0.5). Here k is in the reciprocal axes of the conventional cell.", "Without a U, the gap in r²SCAN of a compound with moments on an open d shell can be several times too narrow."]}, "run_times": {"relaxation_and_ground_state": ["The learned potential PET-MAD, first guess at the structure, which DFT may not use (25 atoms): 15 s on 4 vCPUs (AMD EPYC).", "r²SCAN single point, 25 runs: from 7 s (25 atoms, 42 k-points, light settings) to 42 s (25 atoms, 144 k-points, spin-polarised) on 16 vCPUs (AMD EPYC), summing to 5.5 min.", "r²SCAN relaxation, 2 runs (25 atoms, spin-polarised): 22 s (42 k-points, 6 steps) and 54 s (72 k-points, 8 steps) on 16 vCPUs (AMD EPYC).", "r²SCAN single point with band energies, 4 runs (25 atoms, spin-polarised): from 12 s (24 k-points, bands at 17 k-points) to 53 s (144 k-points, bands at 131 k-points) on 16 vCPUs (AMD EPYC), summing to 2.1 min.", "r²SCAN+SOC single point with band energies (25 atoms, 24 k-points, bands at 17 k-points): 28 s on 16 vCPUs (AMD EPYC).", "Together these used 2.5 vCPU-hours."]}}